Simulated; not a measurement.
{"formula": "CsInNpSe3", "space_group": "P2_1/m", "property": "Mössbauer parameters", "of": {"nucleus": "237Np"}, "method": {"name": "r²SCAN+rVV10", "program": "dft", "known_error": "In our tests its isomer shifts missed 6 measured ones by 6 mm/s on average, of a range of 92."}, "notes": ["The parameters are for atoms at rest. They are calculated with harder PAW data than usual. Velocities are for the γ ray of 59.54 keV. The coupling is eQVzz, for the ground level's tabulated quadrupole moment Q of +3886 mb (Stone, IAEA, INDC(NDS)-0833, 2021).", "The isomer shift is against NpAl₂, from the density at the nucleus by a straight line that is fitted to the measured shifts of 6 sites. So few sites, of which only one is in a metal, make the known error itself unsure. The one of Np(VI) was missed by 16 mm/s when it was left out of the fit. We haven't compared this nucleus's calculated couplings with measured ones.", "Spin–orbit coupling is left out, which can move the gradients at and beside In and Np. In our tests it moved some heavy elements' by next to nothing, and Bi's in Bi₂Se₃ by over half.", "The gradients are those of the magnetic state, whose order, uneven filling of the orbitals or slight distortion can give a site a gradient or an asymmetry that the structure's symmetry forbids.", "The remaining notes are on the crystal's structure and ground state.", "A partly filled 5f shell has several states in r²SCAN, and a calculation can end in one that is up to 0.1 eV per atom above the lowest, with another gap and another ranking of the magnetic orders.", "The ground state's moments on neptunium are the spins alone, without the orbital moments that spin–orbit coupling brings. The real moments on neptunium, and their order, may be quite different, or they may vanish.", "r²SCAN puts the filled 5f levels of neptunium too high and the empty ones too low, which can close a gap, and then makes its magnetic order unreliable.", "r²SCAN+rVV10 can give a metal moments that are too large, or that the real one lacks, and can choose the wrong order."], "caution": "The crystal's structure or ground state is in some doubt; see the notes after the results.", "values": {"sites": {"Np": {"isomer_shift_mm_per_s": 12, "quadrupole_coupling_mm_per_s": null}}}, "structure": {"cell": {"a": 9.139, "b": 4.101, "c": 11.538, "beta": 108.37}, "sites": [["Cs", "2e", 0.2394, 0.25, 0.2854], ["In", "2e", 0.1216, 0.25, 0.5708], ["Np", "2e", 0.6472, 0.25, 0.1527], ["Se", "2e", 0.1166, 0.25, 0.8019], ["Se", "2e", 0.5854, 0.25, 0.8922], ["Se", "2e", 0.6667, 0.25, 0.4099]], "relaxed_in": "r²SCAN+rVV10", "starting_structure": "a calculated one from the Alexandria database"}, "ground_state": {"method": "r²SCAN+rVV10", "program": "dft", "energy_above_hull_meV_per_atom": 58, "magnetic_order": "ferromagnetic", "kind_of_order_is_decided_in_this_method": false}, "notes_on_the_results": {"notes": ["At Np the calculation gives a quadrupole coupling eQVzz of +15.60 mm/s, from Vzz = +7.97 at 43° to its shortest bond (to Se) and η = 0.20, with Vzz in 10²¹ V/m².", "No quadrupole coupling is given as a value, since the f shell may be partly filled, and this calculation can't be relied on for which of its orbitals are filled.", "No hyperfine field is given, since at Np it usually comes mostly from the 5f electrons' orbital moment, which needs spin–orbit coupling.", "The remaining notes are on the crystal's structure and ground state.", "The magnetic order is undecided, since the lowest states are too close to rank with confidence."]}, "run_times": {"this_property": ["r²SCAN+rVV10 single point with electric field gradients (12 atoms, 480 k-points, spin-polarised, 800 eV cutoff): 35 min on 16 vCPUs (Intel Xeon).", "r²SCAN+rVV10 single point with electric field gradients (12 atoms, 216 k-points, spin-polarised, 800 eV cutoff): 15 min on 32 vCPUs (Intel Xeon).", "Together these used 17 vCPU-hours."]}}